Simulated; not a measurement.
{"material": "amorphous Ta₅₇Nb₂₅Ti₁₈ oxide", "family": "optical oxide films and glasses", "design": {"base": "Ta", "second": "Nb", "second_percent": 25, "third": "Ti", "third_percent": 18, "fourth": null, "fourth_percent": 0}, "nominal_atomic_percent": {"Nb": 7.33, "O": 70.67, "Ta": 16.72, "Ti": 5.28}, "method": "One cell of this glass, which learned potentials quenched from the melt and DFT then relaxed. One cell's values scatter about the glass's. Springs kept the hot anions from pairing. So fast a quench leaves more disorder than a real glass has, and the composition may really crystallise or unmix. VASP then calculated the cells in r²SCAN+rVV10 at one k-point, without spin. A cell counts as relaxed if no force is over 0.15 eV/Å. A learned potential proposes how the ions follow a strain or a field, and directions in which it slides are pinned. That can leave one cell's modulus a fifth too high. The moduli are Voigt's averages, an upper bound. Neighbours are counted within 1.32 times the cation's usual distance to its three nearest anions, and their means are over the cations. The mean bond length averages each kind of bond's median. The formation energy is from the elements' crystals and molecules, whose runs had their own cutoff and k-meshes, with no correction. The electrons' responses are plain r²SCAN's. The spectrum is of independent electrons on a finer mesh, with the empty bands raised by HSE06's shift. Tauc's line is fitted where α is 30,000 to 200,000 per cm, and no gap is given where it ends well below the cells' lowest transitions. The index is at 633 nm, from ε∞ in a finite field, with that spectrum's dispersion.", "check_against_measurements": {"summary": "Against measurements on dense films and bulk glasses of oxides and oxynitrides, this method's mean error, and its root-mean-square error in a change, were: density 1% low and 5% (45 cases); Young's modulus 18% low and 21% (29 cases); index 1% high and 3% (34 cases); dielectric constant κ 3% low and 37% (76 cases); Tauc gap 13% low and 23% (31 cases, and 1 with no value). Over amorphous materials of all sorts, they were 1% high and 2% for 50 bond lengths, and 1% high and 13% for 53 coordination numbers. No formation energy or thermal conductivity was compared.", "properties": {"density": {"bar": "met", "least_change_taken_as_resolved": "12%"}, "Young's modulus": {"bar": "missed, with an error in a change of 21% (23% among films), against a bar of 11% and 64% for predicting no change", "least_change_taken_as_resolved": "26%"}, "refractive index": {"bar": "missed, with an error in a change of 4.1% among films, against a bar of 3.5% and 19% for predicting no change", "least_change_taken_as_resolved": "7%"}, "dielectric constant κ": {"bar": "missed, with an error in a change of 37% (45% among films), against a bar of 15% and 90% for predicting no change", "least_change_taken_as_resolved": "57%"}, "Tauc gap": {"bar": "missed, with an error in a change of 23%, against a bar of 9% and 39% for predicting no change", "least_change_taken_as_resolved": "26%"}, "mean bond length": {"bar": "missed, with an error in a change of 2.7% among films, against a bar of 2% and 22% for predicting no change", "least_change_taken_as_resolved": "4%"}, "mean coordination number": {"bar": "missed, with an error in a change of 13% (15% among films), against a bar of 10% and 69% for predicting no change", "least_change_taken_as_resolved": "17%"}}}, "atoms_in_the_cell": {"Nb": 7, "O": 72, "Ta": 17, "Ti": 6}, "density_g_per_cm3": 6.292, "youngs_modulus_gpa": 88.73, "mean_coordination": 5.567, "mean_bond_length_angstrom": 1.946, "formation_energy_ev_per_atom": -3.014, "static_dielectric_constant": 22.304, "refractive_index": 2.203, "tauc_gap_ev": 4.252, "bulk_modulus_gpa": 53.532, "shear_modulus_gpa": 36.254, "electronic_dielectric_constant": 4.619, "hse06_gap_between_levels_at_gamma_ev": 4.287, "failures": [], "structure_from_the_learned_potential": {"cubic_cell_side_angstrom": 11.179, "positions_angstrom": {"Nb": [[9.383, 5.508, 11.083], [0.723, 1.36, 2.529], [10.696, 3.256, 5.509], [4.027, 8.744, 2.037], [9.141, 11.131, 1.934], [0.888, 2.308, 8.19], [3.65, 6.888, 6.753]], "O": [[0.217, 4.107, 7.263], [8.228, 9.378, 10.566], [10.302, 1.914, 7.141], [4.646, 4.446, 3.034], [1.718, 0.325, 3.806], [7.508, 1.762, 9.918], [10.264, 5.613, 9.364], [8.88, 3.219, 5.363], [7.676, 10.614, 6.16], [1.734, 6.62, 9.689], [4.346, 5.853, 9.704], [9.114, 11.096, 8.541], [7.357, 0.321, 1.235], [2.12, 2.572, 2.231], [8.637, 9.17, 2.338], [1.49, 3.932, 9.342], [5.038, 3.409, 6.31], [2.162, 9.387, 10.077], [7.07, 5.1, 6.893], [5.466, 8.076, 9.952], [1.359, 2.185, 6.202], [3.519, 7.675, 0.485], [8.671, 8.49, 7.967], [2.819, 10.044, 1.438], [8.744, 6.705, 5.757], [4.145, 1.171, 10.416], [10.172, 8.736, 5.302], [1.69, 5.864, 2.729], [4.747, 1.409, 1.96], [10.098, 6.872, 3.095], [1.618, 0.802, 0.596], [6.915, 8.299, 5.375], [3.0, 2.706, 7.954], [7.019, 6.695, 3.326], [6.929, 4.649, 4.492], [3.311, 3.536, 11.163], [4.243, 7.017, 2.81], [7.76, 2.616, 7.57], [6.981, 2.931, 2.408], [8.46, 0.567, 3.464], [0.863, 8.088, 1.161], [3.008, 8.258, 7.933], [5.838, 10.818, 3.84], [5.965, 10.71, 9.824], [1.325, 0.525, 8.547], [10.933, 4.971, 0.84], [0.216, 6.715, 6.921], [5.167, 3.263, 9.23], [10.532, 2.436, 9.567], [5.624, 0.958, 7.488], [5.569, 9.498, 1.392], [0.028, 9.113, 8.382], [4.545, 10.04, 6.05], [9.647, 7.21, 0.489], [8.231, 5.257, 1.529], [11.159, 10.53, 2.152], [5.474, 7.074, 7.128], [10.717, 10.185, 10.705], [10.166, 1.491, 1.539], [5.668, 5.207, 0.839], [7.012, 7.488, 0.674], [2.722, 4.081, 4.833], [3.328, 9.226, 3.82], [1.768, 10.049, 6.349], [7.645, 5.494, 9.994], [11.078, 2.353, 3.896], [2.559, 6.89, 5.194], [4.777, 6.0, 5.142], [6.491, 1.798, 4.837], [2.891, 5.384, 7.641], [10.895, 5.015, 4.886], [3.857, 1.14, 5.242]], "Ta": [[3.276, 1.816, 0.798], [1.05, 9.892, 0.623], [6.459, 4.697, 2.565], [2.885, 10.571, 4.995], [8.53, 8.872, 6.18], [5.943, 0.054, 5.758], [5.751, 1.351, 9.315], [3.516, 4.136, 9.357], [0.672, 5.623, 8.378], [6.088, 6.298, 10.595], [6.994, 3.382, 6.039], [6.602, 6.4, 5.58], [8.34, 7.367, 2.15], [3.288, 2.779, 6.009], [6.482, 1.081, 2.785], [9.044, 1.752, 8.686], [3.292, 5.673, 3.772]], "Ti": [[3.145, 7.741, 9.928], [0.272, 6.482, 1.836], [1.575, 9.825, 8.224], [10.451, 6.79, 5.278], [6.447, 9.363, 10.89], [9.554, 9.552, 9.339]]}}, "structure_relaxed_by_dft": {"cubic_cell_side_angstrom": 11.088, "positions_angstrom": {"Nb": [[9.485, 5.071, 10.899], [0.736, 1.378, 2.467], [10.798, 3.413, 5.283], [4.086, 8.913, 2.079], [9.225, 10.885, 1.863], [0.978, 2.323, 8.004], [3.816, 6.954, 6.751]], "O": [[0.43, 4.192, 7.02], [8.139, 8.923, 10.463], [10.227, 2.29, 8.167], [4.725, 4.651, 2.911], [1.309, 0.467, 4.039], [6.915, 1.861, 10.151], [10.309, 5.634, 9.228], [9.03, 2.889, 5.561], [7.379, 10.52, 6.048], [1.757, 6.621, 9.664], [4.237, 5.793, 9.845], [8.943, 0.196, 9.143], [7.52, 0.194, 1.043], [2.43, 2.235, 2.283], [8.617, 9.011, 2.325], [1.44, 3.856, 9.236], [5.072, 3.255, 6.007], [2.148, 9.376, 10.047], [7.17, 4.775, 6.806], [5.339, 7.97, 9.886], [1.183, 2.1, 6.062], [3.475, 7.873, 0.641], [8.56, 8.732, 7.867], [2.959, 10.467, 1.294], [8.744, 6.73, 5.844], [3.922, 0.919, 10.007], [9.996, 8.822, 5.187], [1.83, 5.987, 2.67], [4.926, 1.273, 1.612], [10.132, 6.89, 3.136], [1.321, 0.911, 0.463], [6.77, 8.093, 5.284], [2.985, 2.834, 7.675], [7.139, 6.399, 3.349], [7.011, 4.347, 4.427], [3.289, 3.219, 10.983], [4.399, 7.312, 2.986], [7.402, 2.174, 7.646], [6.994, 2.732, 2.375], [8.366, 0.345, 3.39], [0.937, 8.132, 1.185], [3.108, 8.281, 8.006], [5.54, 10.584, 3.589], [6.108, 10.568, 9.415], [1.414, 0.538, 8.442], [11.082, 4.953, 0.806], [0.34, 6.844, 6.805], [5.068, 3.239, 8.956], [9.219, 3.262, 10.45], [5.146, 0.789, 7.204], [5.566, 9.61, 1.185], [11.08, 9.114, 8.529], [4.261, 9.673, 5.755], [9.654, 6.993, 0.594], [8.306, 5.08, 1.513], [0.118, 10.467, 2.245], [5.619, 6.84, 7.189], [10.435, 10.086, 10.951], [10.059, 1.483, 1.602], [5.835, 4.786, 0.644], [6.816, 7.308, 0.833], [2.69, 4.149, 4.749], [2.739, 9.256, 3.509], [1.546, 9.808, 6.33], [7.732, 5.658, 9.87], [0.066, 2.786, 3.574], [2.738, 6.985, 5.183], [4.858, 5.858, 5.169], [6.43, 1.574, 4.693], [2.929, 5.499, 7.619], [10.744, 5.15, 4.782], [3.684, 0.997, 5.051]], "Ta": [[3.266, 1.441, 0.728], [1.107, 9.902, 0.584], [6.599, 4.556, 2.433], [2.552, 10.418, 4.916], [8.328, 8.856, 6.063], [5.619, 10.984, 5.537], [5.468, 1.25, 9.025], [3.478, 4.094, 9.331], [0.784, 5.686, 8.216], [6.124, 6.19, 10.543], [7.091, 3.083, 5.917], [6.701, 6.142, 5.495], [8.4, 7.212, 2.047], [3.331, 2.756, 5.795], [6.55, 0.88, 2.605], [8.535, 1.998, 9.176], [3.394, 5.777, 3.725]], "Ti": [[3.21, 7.681, 9.919], [0.305, 6.521, 1.783], [1.564, 9.752, 8.205], [10.407, 6.958, 5.217], [6.393, 9.31, 10.648], [9.421, 9.56, 9.38]]}}, "run_times": ["melt and quench on the learned potential PET-MAD-S 1.6 (with VASP's single points, to correct its pressure), 6 runs (99 to 102 atoms): 5,279 to 7,673 s each on 4 vCPUs (AMD EPYC, Intel Xeon).", "r²SCAN+rVV10 relaxation in VASP, 6 runs (99 to 102 atoms): 661 to 2,854 s each on 16 vCPUs (AMD EPYC, Intel Xeon).", "r²SCAN response to a field in VASP, 4 runs (99 to 102 atoms): 1,541 to 3,565 s each on 16 vCPUs (AMD EPYC, Intel Xeon).", "r²SCAN response to a field in VASP (again, by damped steps, as the Born charges had missed their sum rule), 2 runs (99 atoms): 5,149 to 5,760 s each on 16 vCPUs (AMD EPYC).", "r²SCAN+rVV10 force constants in VASP, 4 runs (99 to 102 atoms): 841 to 1,214 s each on 16 vCPUs (AMD EPYC, Intel Xeon).", "r²SCAN+rVV10 elastic constants in VASP, 6 runs (99 to 102 atoms): 1,514 to 1,908 s each on 16 vCPUs (AMD EPYC).", "HSE06 levels in VASP, 4 runs (99 to 102 atoms): 277 to 630 s each on 16 vCPUs (AMD EPYC, Intel Xeon).", "r²SCAN optical spectrum in VASP, 4 runs (99 to 102 atoms): 942 to 1,025 s each on 16 vCPUs (AMD EPYC)."]}